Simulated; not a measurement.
{"formula": "Be2SiO4", "space_group": "R-3", "property": "relaxed structure and ground state", "method": {"name": "rev-vdW-DF2", "program": "VASP 6.6.1", "in_general": "The crystal is relaxed with density functional theory in VASP, a plane-wave PAW code, using rev-vdW-DF2, a nonlocal van der Waals functional, with spin. DFT starts from a learned potential's guess (PET-MAD or PET-OMat) where that lies near the starting structure, and from the starting structure too where the guess goes far. A few collinear magnetic orders are tried wherever a moment survives, and the relaxation keeps the starting symmetry unless such an order lowers it. All this is at 0 K, for perfectly ordered crystals, without zero-point energy, spin–orbit coupling or a Hubbard U. VASP gives the energies, forces and stresses, and our own optimiser moves the atoms and the cell, with the stress corrected for the finite cutoff."}, "structure": {"cell": {"a": 12.534, "c": 8.292}, "sites": [["Be", "18f", 0.0159, 0.2101, 0.4156], ["Be", "18f", 0.0177, 0.2118, 0.0844], ["Si", "18f", 0.0162, 0.2117, 0.7499], ["O", "18f", 0.0003, 0.6674, 0.5834], ["O", "18f", 0.087, 0.2089, 0.5843], ["O", "18f", 0.088, 0.2095, 0.2498], ["O", "18f", 0.0881, 0.21, 0.9156]], "relaxed_in": "rev-vdW-DF2", "starting_structure": "a measured one from the Crystallography Open Database", "before_relaxation": {"space_group": "R-3", "cell": {"a": 12.472, "c": 8.251}, "sites": [["Be", "18f", 0.0159, 0.2102, 0.4156], ["Be", "18f", 0.0178, 0.2119, 0.0846], ["Si", "18f", 0.016, 0.2116, 0.7499], ["O", "18f", 0.0001, 0.6672, 0.5834], ["O", "18f", 0.0866, 0.2089, 0.5849], ["O", "18f", 0.0885, 0.2097, 0.2497], ["O", "18f", 0.0878, 0.2101, 0.915]]}}, "values": {"volume_Å3_per_atom": 8.95, "density_g_per_cm3": 2.92, "formation_energy_eV_per_atom": -2.927, "band_gap_eV": 5.79, "least_direct_gap_eV": 5.83, "magnetic_order": "none"}, "measured": ["Measured at an unlisted temperature: a = 12.472 Å and c = 8.251 Å (Downs and Gibbs, American Mineralogist 72, 769, 1987; COD 9001088). The relaxed volume is 1.5% larger. In the measured cell, the relaxed fractional coordinates put every atom within 0.01 Å of its measured place."], "notes_on_the_results": {"notes": ["Relaxed Be₂SiO₄: space group R-3, 42 atoms in the primitive cell, 8.95 Å³ per atom, 2.92 g/cm³", "Neighbours: Be1 and Be2 have 4 O at 1.64 to 1.66 Å [BeO₄ tetrahedron, angles 108 to 114°]. Si has 4 O (2 at 1.64 and 2 at 1.65 Å) [SiO₄ tetrahedron]. O1, O2, O3 and O4 have 1 Si at 1.64 to 1.65 Å and 2 Be at 1.64 to 1.66 Å. The shortest Be–Be distance is 2.75 Å, Be–Si 2.77 Å and Si–Si 3.73 Å.", "Formation energy: −2.927 eV per atom, from hcp Be (space group P6_3/mmc), Si (space group Fd-3m) and O₂ molecules.", "Magnetism: no moments survive from a start with parallel spins.", "Band gap (rev-vdW-DF2): 5.79 eV, indirect, from a point near k = (0, 0, 0.39) to Γ. At their nearest, the two edges' k-points lie 0.29 Å⁻¹ apart. The least direct gap is 5.83 eV, at Γ. Here k is in the reciprocal axes of the conventional cell."]}, "run_times": {"this_calculation": ["The learned potential PET-MAD, first guess at the structure, which DFT may not use (42 atoms): 22 s on 4 vCPUs (AMD EPYC).", "VASP, rev-vdW-DF2 single point, 2 runs (42 atoms): 94 s (4×4×4 k-mesh) and 5.2 min (3×3×3 k-mesh, spin-polarised, light settings) on 32 vCPUs (AMD EPYC).", "The learned potential PET-OMat, finite-difference Hessian to precondition DFT's relaxation (42 atoms): 12 s on 4 vCPUs (Intel Xeon).", "VASP, rev-vdW-DF2 relaxation (42 atoms, 3×3×3 k-mesh, 3 steps): 2.2 min on 32 vCPUs (AMD EPYC).", "VASP, rev-vdW-DF2 single point with band energies (42 atoms, 3×3×3 k-mesh, bands at 68 k-points): 4.2 min on 32 vCPUs (AMD EPYC).", "Together these used 7.1 vCPU-hours."]}}